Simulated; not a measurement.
{"formula": "LiCuGeS3", "space_group": "P2_1/m", "property": "spin–orbit splittings at the band edges", "method": {"name": "r²SCAN with spin–orbit coupling", "program": "dft", "known_error": "In our tests on 11 semiconductors with no atom heavier than tellurium, r²SCAN's split-off energies were typically 5% under the measured ones (in Carrier and Wei, arXiv:cond-mat/0403409), while its gaps are usually too narrow, and its spin splittings have had only one test against measurement (Sakano et al., arXiv:1205.3005)."}, "notes": ["The bands, and so the gap, were made self-consistent with spin–orbit coupling, with no atom moved.", "The crystal has an inversion, which with time reversal keeps every level twofold, so no band's spins are split.", "Coordinates of k are in the reciprocal axes of the conventional cell.", "The remaining notes are on the crystal's structure and ground state.", "r²SCAN+rVV10 puts Cu's and Ag's filled d levels too high, so such a compound's gap is typically 0.6 to 1.1 eV too narrow, and can close."], "values": {"r²SCAN_gap_without_the_coupling_eV": 0.34, "r²SCAN_gap_with_the_coupling_eV": 0.34, "valence_top_at": "zone-boundary point k = (0.5, 0, −0.5)", "conduction_bottom_at": "zone-boundary point k = (0.5, 0, −0.5)", "valence_spin_splitting_meV": 0, "valence_spin_splitting_coefficient_α_eV_Å": 0, "conduction_spin_splitting_meV": 0, "conduction_spin_splitting_coefficient_α_eV_Å": 0}, "structure": {"cell": {"a": 6.32, "b": 3.653, "c": 10.193, "beta": 95.27}, "sites": [["Li", "2e", 0.0166, 0.25, 0.231], ["Cu", "2e", 0.6556, 0.25, 0.9836], ["Ge", "2e", 0.4024, 0.25, 0.7122], ["S", "2e", 0.2412, 0.25, 0.8986], ["S", "2e", 0.7412, 0.25, 0.7703], ["S", "2e", 0.7336, 0.25, 0.4049]], "relaxed_in": "r²SCAN+rVV10", "starting_structure": "a calculated one from the Alexandria database"}, "ground_state": {"method": "r²SCAN+rVV10", "program": "dft", "energy_above_hull_meV_per_atom": 89, "magnetic_order": "none"}, "notes_on_the_results": {"notes": ["Without the coupling, neither edge is a threefold level that lies clear of the other bands, so no split-off energy is given."]}, "run_times": {"this_property": ["r²SCAN single point, 2 runs (12 atoms): 7 s (40 k-points) and 17 s (150 k-points) on 4 vCPUs (Intel Xeon).", "r²SCAN single point with band energies (12 atoms, 100 k-points, bands at 145 k-points): 12 s on 16 vCPUs (Intel Xeon).", "r²SCAN single point with band energies, 2 runs (12 atoms, 100 k-points): 11 s (bands at 10 k-points) and 13 s (bands at 24 k-points) on 4 vCPUs (Intel Xeon).", "r²SCAN+SOC single point with band energies (12 atoms, 60 k-points, with a search for the band edges over many further k-points): 22 s on 16 vCPUs (Intel Xeon).", "Together these used 12 vCPU-minutes."]}}